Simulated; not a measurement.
{"series": ["Ti in Ge"], "host": {"name": "Ge", "space_group": "Fd-3m", "conventional_vectors_ang": {"a": [5.676, 0.0, 0.0], "b": [0.0, 5.676, 0.0], "c": [0.0, 0.0, 5.676]}, "about": "Its lattice was relaxed beforehand in our DFT code, with r²SCAN. Its conduction edge is taken at L, whose valleys hold nearly all of its electrons, though at this lattice most of these methods put the valley at Γ a little lower.", "conduction_edge_at": "L", "valence_edge_at": "Γ"}, "cell": {"about": "One neutral dopant in a periodic cell with the undoped lattice, so the dopants form an ordered array, all of them substitutional, with no pairs, clusters or compensating defects. It doesn't show whether so much can be dissolved, or how much of it would be active in a real sample. In particular, one neutral dopant can't form a negative DX centre by taking another's electron.", "formula": "Ge31Ti", "nearest_dopants_apart_ang": 9.8, "vectors_ang": [[-5.676, 5.676, 5.676], [5.676, -5.676, 5.676], [5.676, 5.676, -5.676]]}, "structure": {"method": "r²SCAN in VASP 6.6.1 (our patched build), on a k-mesh of 3×3×3, through Γ, with our own optimiser. PBEsol first relaxed 6 starts with no symmetry in a cell of 64 atoms: the dopant on its site, with its neighbours moved out or in, with a bond broken in either of two ways, and shaken. r²SCAN then relaxed the lowest few there, each with the symmetry that it nearly had, and the best once more with no symmetry and a bond stretched. The lowest, and up to three others that might be lower at this concentration, were then relaxed in this cell. A form with less symmetry is taken only if it's lower by about 0.03 eV. In r²SCAN, a dopant whose valence differs from the replaced atom's began with a moment, and unless one is given lost it, or was lower without it. A hybrid's own relaxation, which wasn't run, might trap a carrier that this leaves free.", "site": "Ge site, beside 4 Ge", "point_group": "-43m", "keeps_the_site's_symmetry": true, "dopant's_move_ang": 0.0, "bonds_ang": ["Ge 2.517", "Ge 2.517", "Ge 2.517", "Ge 2.517"], "the_replaced_atom's_bonds_ang": ["Ge 2.458", "Ge 2.458", "Ge 2.458", "Ge 2.458"], "atoms_near_the_dopant_ang": ["Ti 0.000 0.000 0.000", "Ge -1.453 1.453 1.453", "Ge 1.453 1.453 -1.453", "Ge -1.453 -1.453 -1.453", "Ge 1.453 -1.453 1.453", "Ge 0.004 -2.852 2.852", "Ge 0.004 2.852 -2.852", "Ge -2.852 0.004 2.852", "Ge 2.852 2.852 -0.004", "Ge 2.852 -0.004 2.852", "Ge -2.852 2.852 0.004", "Ge -0.004 2.852 2.852", "Ge -0.004 -2.852 -2.852", "Ge 2.852 0.004 -2.852", "Ge 2.852 -2.852 0.004", "Ge -2.852 -0.004 -2.852", "Ge -2.852 -2.852 -0.004"]}, "lattice_strain": {"method": "r²SCAN in VASP 6.6.1 (our patched build): the doped cell's stress, less the undoped cell's and corrected for the plane waves' cutoff and the forces left on its atoms, over the host's stiffness. This is the strain that would free the cell, to first order, averaged over the dopant's orientations. It includes the free carriers' own effect. The bands below are at the undoped lattice, and the gap's further change is the undoped host's under this strain, in r²SCAN.", "known_error": "Against measured lattices, for 17 dopants in Si, Ge, diamond, GaAs, GaSb and two oxides, the median error in the strain over the dopants' density was 0.25 Å³, or 9%, with every sign right, which passed our check. In those oxides, Nb's in SrTiO₃ was 1% too large, and Sn's in In₂O₃ 37% too small. It has no layered host.", "mean_linear_strain_percent": 0.332, "linear_strain_over_the_dopants'_density_ang3": 2.43, "gap's_further_change_eV": -0.034}, "bands": {"method": "Each method is a self-consistent run in VASP 6.6.1 (our patched build) on the structure above, with a Gaussian smearing of 0.08 eV and no spin–orbit coupling. Our own script unfolds its orbitals by projecting them on the host's Bloch states. A doped cell's band edge is where most of the weight of the host's edge state has gone, so the dopant's own states may lie in the gap beyond it. Where the dopant splits degenerate states, an edge or valley is the mean of those that fold onto one k-point of the cell. Changes are from the same cell with no dopant, and an edge's own shift is against the mean potential at the cores of the host's atoms beyond the dopant's neighbours. A share on an atom is that of the weight within all the atoms' spheres. Carriers count as free where over half of their orbital (or 35%, if that gives a whole number of them) lies on the host's few states nearest the edge, or nearly all on its nearest dozen, and the edge itself holds some. Two filled orbitals that share one such state evenly count as one. The plane waves reach 330 eV, with the PAW files Ge_GW and Ti_sv. Levels are from the doped cell's valence edge, and their ranges are over the k-points that were run. The dopant's own are the states with over a quarter of their weight on it, within the energies that were looked at.", "known_error": "It missed our check on the differences between one host's dopants. In our tests on F in ZnO and Al in Si, a cutoff of 620 eV with finer grids moved the meta-GGAs' change of gap, Fermi level and mass by at most 1%. For Al in 54 atoms of Si, a finer k-mesh moved HSE06's by 3%, 1% and under 1%. The array's shape matters. For 147 dopants in two shapes of cell, scaled to one concentration, r²SCAN's change of gap differed by a median of 0.012 eV (28% of it), and for one in ten by over 0.04 eV, or more than its own size.", "HSE06, a screened hybrid": {"k_mesh": "2×2×2, shifted off Γ", "spin": "It was run without spin.", "outcome": "It gives no free carriers.", "undoped_gap_eV": 0.733, "gap_change_eV": 0.397, "conduction_edge": {"shift_eV": 0.102, "weight_kept_percent": 76, "on_the_dopant_percent": 2.4, "split_between": [{"shift_eV": 0.035, "weight_percent": 66}, {"shift_eV": 0.528, "weight_percent": 10}, {"shift_eV": 1.554, "weight_percent": 9}]}, "valence_edge": {"shift_eV": -0.295, "weight_kept_percent": 79, "on_the_dopant_percent": 14.0, "split_between": [{"shift_eV": -0.295, "weight_percent": 79}, {"shift_eV": 2.135, "weight_percent": 11}]}, "gap_between_the_cell's_filled_and_empty_bands_at_the_k_points_run_eV": 0.97, "next_valleys": [{"band": "conduction", "at": "Γ", "from_the_edge_when_undoped_eV": -0.047, "change_eV": 0.095}, {"band": "conduction", "at": "0.81 of the way from Γ to X", "from_the_edge_when_undoped_eV": 0.323, "change_eV": null}], "dopant's_own_levels": [{"shell": "d", "lies": "in the conduction band", "filled_percent": 0, "on_the_dopant_percent": 56}, {"shell": "d", "lies": "in the conduction band", "filled_percent": 0, "on_the_dopant_percent": 40}], "energies_looked_at_eV": [-1.3, 3.6], "notes": ["The cell's own gap is narrower than that between these edges, since other states lie between them.", "In this method the undoped conduction band has another state 0.03 eV further into the gap than the edge that is followed, and so a narrower gap than is given."]}, "r²SCAN, a meta-GGA": {"k_mesh": "6×6×6, shifted off Γ", "spin": "It was run without spin.", "outcome": "It gives no free carriers.", "undoped_gap_eV": 0.448, "gap_change_eV": 0.412, "conduction_edge": {"shift_eV": 0.119, "weight_kept_percent": 75, "on_the_dopant_percent": 1.9, "split_between": [{"shift_eV": 0.056, "weight_percent": 65}, {"shift_eV": 0.537, "weight_percent": 10}, {"shift_eV": 1.523, "weight_percent": 9}]}, "valence_edge": {"shift_eV": -0.293, "weight_kept_percent": 76, "on_the_dopant_percent": 17.0, "split_between": [{"shift_eV": -0.293, "weight_percent": 76}, {"shift_eV": 1.798, "weight_percent": 13}]}, "gap_between_the_cell's_filled_and_empty_bands_at_the_k_points_run_eV": 0.555, "next_valleys": [{"band": "conduction", "at": "Γ", "from_the_edge_when_undoped_eV": -0.062, "change_eV": 0.092}, {"band": "conduction", "at": "0.81 of the way from Γ to X", "from_the_edge_when_undoped_eV": 0.346, "change_eV": null}], "impurity_bands_in_the_gap": [{"mean_eV": 0.76, "range_eV": [0.56, 0.82], "filled_percent": 0, "on_the_dopant_percent": 72, "on_its_neighbours_percent": 5, "can_hold_electrons": 2}], "dopant's_own_levels": [{"shell": "d", "lies": "in the conduction band", "mean_eV": 1.16, "range_eV": [0.57, 2.89], "filled_percent": 0, "on_the_dopant_percent": 60}], "energies_looked_at_eV": [-1.2, 3.1], "notes": ["The cell's own gap is narrower than that between these edges, since other states lie between them.", "In this method the undoped conduction band has another state 0.06 eV further into the gap than the edge that is followed, and so a narrower gap than is given."]}, "TASK, a meta-GGA made for band gaps": {"k_mesh": "6×6×6, shifted off Γ", "spin": "It was run without spin.", "outcome": "It gives no free carriers.", "undoped_gap_eV": 0.785, "gap_change_eV": 0.41, "conduction_edge": {"shift_eV": 0.113, "weight_kept_percent": 75, "on_the_dopant_percent": 2.5, "split_between": [{"shift_eV": 0.045, "weight_percent": 65}, {"shift_eV": 0.57, "weight_percent": 10}]}, "valence_edge": {"shift_eV": -0.298, "weight_kept_percent": 79, "on_the_dopant_percent": 16.0, "split_between": [{"shift_eV": -0.298, "weight_percent": 79}, {"shift_eV": 2.111, "weight_percent": 12}]}, "gap_between_the_cell's_filled_and_empty_bands_at_the_k_points_run_eV": 0.842, "next_valleys": [{"band": "conduction", "at": "Γ", "from_the_edge_when_undoped_eV": -0.077, "change_eV": 0.114}, {"band": "conduction", "at": "0.81 of the way from Γ to X", "from_the_edge_when_undoped_eV": 0.439, "change_eV": null}], "impurity_bands_in_the_gap": [{"mean_eV": 1.06, "range_eV": [0.84, 1.19], "filled_percent": 0, "on_the_dopant_percent": 78, "on_its_neighbours_percent": 4, "can_hold_electrons": 4}], "dopant's_own_levels": [{"shell": "d", "lies": "in the conduction band", "mean_eV": 1.35, "range_eV": [0.87, 1.93], "filled_percent": 0, "on_the_dopant_percent": 64}], "energies_looked_at_eV": [-0.8, 3.4], "notes": ["The cell's own gap is narrower than that between these edges, since other states lie between them.", "In this method the undoped conduction band has another state 0.08 eV further into the gap than the edge that is followed, and so a narrower gap than is given."]}, "LAK, a meta-GGA made for gaps and bonding": {"k_mesh": "6×6×6, shifted off Γ", "spin": "It was run without spin.", "outcome": "It gives no free carriers.", "undoped_gap_eV": 0.754, "gap_change_eV": 0.367, "conduction_edge": {"shift_eV": 0.09, "weight_kept_percent": 74, "on_the_dopant_percent": 3.5, "split_between": [{"shift_eV": 0.029, "weight_percent": 64}, {"shift_eV": 0.494, "weight_percent": 10}, {"shift_eV": 1.417, "weight_percent": 10}]}, "valence_edge": {"shift_eV": -0.277, "weight_kept_percent": 79, "on_the_dopant_percent": 16.0, "split_between": [{"shift_eV": -0.277, "weight_percent": 79}, {"shift_eV": 1.953, "weight_percent": 12}]}, "gap_between_the_cell's_filled_and_empty_bands_at_the_k_points_run_eV": 0.766, "next_valleys": [{"band": "conduction", "at": "Γ", "from_the_edge_when_undoped_eV": 0.032, "change_eV": 0.081}, {"band": "conduction", "at": "0.81 of the way from Γ to X", "from_the_edge_when_undoped_eV": 0.301, "change_eV": null}], "impurity_bands_in_the_gap": [{"mean_eV": 1.0, "range_eV": [0.77, 1.14], "filled_percent": 0, "on_the_dopant_percent": 75, "on_its_neighbours_percent": 4, "can_hold_electrons": 4}], "dopant's_own_levels": [{"shell": "d", "lies": "in the conduction band", "mean_eV": 1.25, "range_eV": [0.78, 1.76], "filled_percent": 0, "on_the_dopant_percent": 64}], "energies_looked_at_eV": [-0.7, 3.3], "notes": ["The cell's own gap is narrower than that between these edges, since other states lie between them."]}}, "run_times": ["PBEsol relaxation of a doped cell in VASP, 6 runs (64 atoms): 245 to 625 s each on 8 vCPUs (AMD EPYC, Intel Xeon).", "r²SCAN relaxation of a doped cell in VASP, 2 runs (64 atoms): 263 to 1,218 s each on 16 vCPUs (AMD EPYC, Intel Xeon).", "r²SCAN relaxation of a doped cell in VASP (64 atoms): 948 s on 32 vCPUs (AMD EPYC).", "r²SCAN relaxation of a doped cell in VASP (32 atoms): 203 s on 8 vCPUs (AMD EPYC).", "r²SCAN stress of the doped cell in VASP (32 atoms): 584 s on 8 vCPUs (AMD EPYC).", "r²SCAN stress of the undoped cell in VASP (32 atoms): 370 s on 8 vCPUs (AMD EPYC).", "r²SCAN bands of the doped cell in VASP (32 atoms): 290 s on 16 vCPUs (Intel Xeon).", "r²SCAN bands of the undoped cell in VASP (32 atoms): 237 s on 16 vCPUs (AMD EPYC).", "TASK bands of the doped cell in VASP (32 atoms): 313 s on 16 vCPUs (Intel Xeon).", "TASK bands of the undoped cell in VASP (32 atoms): 275 s on 16 vCPUs (Intel Xeon).", "LAK bands of the doped cell in VASP (32 atoms): 239 s on 16 vCPUs (AMD EPYC).", "LAK bands of the undoped cell in VASP (32 atoms): 324 s on 16 vCPUs (AMD EPYC).", "HSE06 bands of the doped cell in VASP (32 atoms): 625 s on 16 vCPUs (Intel Xeon).", "HSE06 bands of the undoped cell in VASP (32 atoms): 682 s on 16 vCPUs (Intel Xeon)."]}